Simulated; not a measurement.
{"formula": "Sb(SeH)Se", "space_group": "Pnma", "property": "relaxed structure and formation energy", "method": {"name": "r²SCAN+rVV10", "program": "dft", "known_error": "On molecular and organic crystals with hydrogen in our tests, none with a Hubbard U, it put 14 formation energies 0.1 eV per atom below their measured enthalpies, and made volumes 5% too small, on average. Its competing phases and elements may have used any of our builds. Put on one zero, their energies agreed within 0.13 meV per atom in nine of ten, but about one magnetic run in fifty ended in another state."}, "notes": ["The values with spin–orbit coupling rest on a further run, with no atom moved. All the others leave it out.", "The hull is built from a list of measured and predicted phases of these elements, in the same method. Most of those were relaxed by a learned potential and then loosely by DFT, which in a few left the potential's cell as it was.", "The formation energy leaves out zero-point energy, which matters with so much hydrogen.", "A label such as Se1 counts that element's sites, in the structure's order.", "The formation energy is relative to rhombohedral Sb, H₂ molecules and trigonal Se.", "The gap in r²SCAN+rVV10 is typically 20 to 30% too narrow, by our tests."], "caution": "Some of these results are doubtful; see the notes after them.", "structure": {"cell": {"a": 8.903, "b": 4.062, "c": 10.139}, "sites": [["Sb", "4c", 0.0975, 0.25, 0.1489], ["H", "4c", 0.4077, 0.25, 0.909], ["Se", "4c", 0.0339, 0.25, 0.6854], ["Se", "4c", 0.3325, 0.25, 0.4565]], "relaxed_in": "r²SCAN+rVV10", "before_relaxation": {"source": "a calculated one from the Open Quantum Materials Database", "space_group": "Pnma", "cell": {"a": 8.256, "b": 4.095, "c": 11.746}, "sites": [["Sb", "4c", 0.0947, 0.25, 0.1315], ["H", "4c", 0.4256, 0.25, 0.8589], ["Se", "4c", 0.0591, 0.25, 0.7277], ["Se", "4c", 0.3116, 0.25, 0.4708]]}}, "values": {"formation_energy_eV_per_atom": -0.199, "energy_above_hull_meV_per_atom": 0, "cohesive_energy_eV_per_atom": 2.83, "band_gap_eV": 1.54, "gap_is_direct": false, "least_direct_gap_eV": 1.69, "density_g_per_cm3": 5.09, "volume_Å3_per_atom": 22.91, "magnetic_order": "none", "formation_energy_with_spin_orbit_eV_per_atom": -0.192, "band_gap_with_spin_orbit_eV": 1.48, "least_direct_gap_with_spin_orbit_eV": 1.64, "dimensions_of_bonding": 1, "is_polar": false, "nearest_neighbours_Å": {"H–Se": 1.48, "Sb–Se": 2.59}, "neighbours": {"Sb": "5 Se (1 at 2.59 and 4 at 2.88 Å)", "H": "1 Se at 1.48 Å, facing 2 Se at 2.99 Å (Se–H···Se 130°)", "Se1": "1 H at 1.48 Å and 2 Sb at 2.88 Å (Sb–Se–Sb 90°)", "Se2": "3 Sb (1 at 2.59 and 2 at 2.88 Å)"}, "lowest_mixture_of_other_formulas": [{"formula": "Sb2Se3", "space_group": "Pnma", "share_of_atoms": 0.625, "formation_energy_eV_per_atom": -0.289, "structure_is_from": "the Materials Project"}, {"formula": "H2Se", "space_group": "Pbcm", "share_of_atoms": 0.375, "formation_energy_eV_per_atom": -0.012, "structure_is_by_analogy": true}], "energy_above_that_mixture_meV_per_atom": -14}, "notes_on_the_results": {"notes": ["DFT reaches this structure both by itself and after a learned potential has taken the relaxation's first steps. No distortion of lower symmetry was looked for, except any that an order of spins or orbitals brings, so the crystal may be unstable against one.", "The crystal's relaxation moved far from the starting structure.", "Through its 5 Se, Sb shares edges with 4 Sb.", "The strongest bonds, judged by their lengths, form chains, and the shortest contact between those is H–Se at 2.99 Å. Between atoms other than H it is Se–Se at 3.53 Å.", "No moments survive from a start with parallel spins.", "The band gap is indirect, from a point near k = (0, 0.21, 0) to a point near k = (0.32, 0, 0.38). The least direct gap lies at a point near k = (0.38, 0.2, 0). Here k is in the reciprocal axes of the conventional cell."]}, "run_times": {"relaxation_and_ground_state": ["The learned potential PET-MAD, first guess at the structure, which DFT may not use (16 atoms): 11 s on 4 vCPUs (AMD EPYC).", "r²SCAN+rVV10 single point, 3 runs (16 atoms): from 9 s (16 k-points) to 27 s (36 k-points, spin-polarised) on 4 vCPUs (Intel Xeon), summing to 62 s.", "r²SCAN+rVV10 relaxation, 2 runs (16 atoms): 10 s (108 k-points, 2 steps) and 24 s (36 k-points, 12 steps) on 16 vCPUs (Intel Xeon).", "r²SCAN+rVV10 relaxation, 2 runs (16 atoms, 16 k-points): 29 s (8 steps) and 38 s (11 steps) on 4 vCPUs (Intel Xeon).", "r²SCAN+rVV10 single point with band energies, 3 runs (16 atoms, 36 k-points): from 8 s (bands at 68 k-points) to 9 s (bands at 33 k-points) on 16 vCPUs, summing to 25 s.", "r²SCAN+rVV10 single point with band energies (16 atoms, 36 k-points, bands at 10 k-points): 21 s on 4 vCPUs (Intel Xeon).", "r²SCAN+rVV10+SOC single point with band energies (16 atoms, 16 k-points, bands at 16 k-points): 27 s on 16 vCPUs (Intel Xeon).", "Together these used 34 vCPU-minutes."]}}